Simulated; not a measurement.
{"material": "amorphous Al₆₆Hf₃₄ oxide", "family": "amorphous high-κ oxides", "design": {"base": "Al", "second": "Hf", "second_percent": 34, "third": null, "third_percent": 0, "fourth": null, "fourth_percent": 0, "nitrogen": 0}, "nominal_atomic_percent": {"Al": 24.72, "Hf": 12.73, "O": 62.55}, "method": "One cell of this glass, which learned potentials quenched from the melt and DFT then relaxed. One cell's values scatter about the glass's. Springs kept the hot anions from pairing. So fast a quench leaves more disorder than a real glass has, and the composition may really crystallise or unmix. VASP then calculated the cells in r²SCAN+rVV10 at one k-point, without spin. A cell counts as relaxed if no force is over 0.15 eV/Å. A learned potential proposes how the ions follow a strain or a field, and directions in which it slides are pinned. That can leave one cell's modulus a fifth too high. The moduli are Voigt's averages, an upper bound. Neighbours are counted within 1.32 times the cation's usual distance to its three nearest anions, and their means are over the cations. The mean bond length averages each kind of bond's median. The formation energy is from the elements' crystals and molecules, whose runs had their own cutoff and k-meshes, with no correction. The electrons' responses are plain r²SCAN's. The spectrum is of independent electrons on a finer mesh, with the empty bands raised by HSE06's shift. Tauc's line is fitted where α is 30,000 to 200,000 per cm, and no gap is given where it ends well below the cells' lowest transitions. The index is at 633 nm, from ε∞ in a finite field, with that spectrum's dispersion.", "check_against_measurements": {"summary": "Against measurements on dense films and bulk glasses of oxides and oxynitrides, this method's mean error, and its root-mean-square error in a change, were: density 1% low and 5% (45 cases); Young's modulus 18% low and 21% (29 cases); index 1% high and 3% (34 cases); dielectric constant κ 3% low and 37% (76 cases); Tauc gap 13% low and 23% (31 cases, and 1 with no value). Over amorphous materials of all sorts, they were 1% high and 2% for 50 bond lengths, and 1% high and 13% for 53 coordination numbers. No formation energy or thermal conductivity was compared.", "properties": {"density": {"bar": "met", "least_change_taken_as_resolved": "12%"}, "Young's modulus": {"bar": "missed, with an error in a change of 21% (23% among films), against a bar of 11% and 64% for predicting no change", "least_change_taken_as_resolved": "26%"}, "refractive index": {"bar": "missed, with an error in a change of 4.1% among films, against a bar of 3.5% and 19% for predicting no change", "least_change_taken_as_resolved": "7%"}, "dielectric constant κ": {"bar": "missed, with an error in a change of 37% (45% among films), against a bar of 15% and 90% for predicting no change", "least_change_taken_as_resolved": "57%"}, "Tauc gap": {"bar": "missed, with an error in a change of 23%, against a bar of 9% and 39% for predicting no change", "least_change_taken_as_resolved": "26%"}, "mean bond length": {"bar": "missed, with an error in a change of 2.7% among films, against a bar of 2% and 22% for predicting no change", "least_change_taken_as_resolved": "4%"}, "mean coordination number": {"bar": "missed, with an error in a change of 13% (15% among films), against a bar of 10% and 69% for predicting no change", "least_change_taken_as_resolved": "17%"}}}, "atoms_in_the_cell": {"Al": 24, "Hf": 12, "O": 60}, "density_g_per_cm3": 5.655, "youngs_modulus_gpa": 118.992, "mean_coordination": 5.028, "mean_bond_length_angstrom": 1.927, "formation_energy_ev_per_atom": -3.41, "static_dielectric_constant": 12.666, "refractive_index": 1.831, "tauc_gap_ev": 6.024, "bulk_modulus_gpa": 97.758, "shear_modulus_gpa": 45.867, "electronic_dielectric_constant": 3.286, "hse06_gap_between_levels_at_gamma_ev": 5.77, "failures": [], "structure_from_the_learned_potential": {"cubic_cell_side_angstrom": 10.345, "positions_angstrom": {"Al": [[9.571, 5.896, 0.912], [0.077, 9.827, 6.999], [8.15, 8.244, 6.42], [4.18, 3.361, 2.729], [6.489, 8.283, 0.941], [0.499, 7.136, 5.526], [1.253, 3.981, 6.904], [5.306, 5.501, 10.302], [9.118, 5.52, 7.977], [1.342, 7.738, 2.188], [1.103, 0.45, 2.792], [0.165, 2.745, 0.412], [6.293, 0.678, 7.223], [3.993, 3.799, 7.864], [8.883, 4.73, 5.052], [7.325, 0.774, 2.965], [4.528, 8.183, 2.745], [9.282, 1.643, 4.85], [1.951, 2.608, 4.865], [9.849, 8.018, 9.175], [2.326, 5.061, 0.991], [1.04, 10.218, 10.22], [3.2, 2.249, 0.052], [3.435, 9.252, 0.198]], "Hf": [[3.074, 0.663, 7.636], [8.854, 8.552, 3.274], [2.762, 5.948, 4.284], [8.838, 2.508, 7.674], [6.498, 6.041, 3.836], [7.642, 3.634, 2.052], [4.007, 0.224, 4.486], [2.789, 6.825, 8.068], [8.197, 0.412, 10.212], [5.716, 8.404, 8.367], [5.971, 2.717, 5.039], [6.225, 5.341, 7.202]], "O": [[4.802, 9.072, 1.228], [9.653, 1.859, 9.488], [0.652, 1.678, 4.028], [4.889, 8.89, 4.248], [5.758, 1.14, 3.674], [0.984, 7.413, 8.449], [1.803, 3.431, 0.326], [3.535, 5.789, 10.334], [9.78, 9.421, 10.27], [9.238, 6.383, 9.562], [8.802, 7.217, 1.774], [7.379, 1.264, 8.601], [0.957, 6.182, 1.212], [5.953, 7.176, 2.31], [6.009, 7.077, 9.979], [5.788, 3.963, 3.301], [9.139, 8.907, 7.851], [8.401, 5.06, 3.36], [7.461, 9.495, 2.029], [6.776, 9.332, 6.789], [7.831, 4.286, 7.981], [3.567, 2.486, 4.156], [9.444, 4.062, 1.022], [7.316, 1.915, 6.277], [2.18, 6.959, 6.066], [0.784, 6.801, 3.826], [9.594, 3.275, 5.693], [4.702, 6.074, 4.617], [1.231, 10.231, 8.327], [4.867, 1.254, 6.181], [3.618, 2.379, 8.709], [3.672, 8.398, 9.026], [4.948, 10.312, 8.255], [2.8, 0.539, 10.14], [1.829, 8.779, 0.724], [1.691, 4.362, 5.153], [6.985, 9.245, 9.83], [7.668, 1.665, 1.371], [7.129, 4.736, 5.457], [9.955, 8.644, 5.623], [4.92, 3.9, 6.391], [2.962, 4.659, 2.616], [2.015, 2.358, 6.646], [4.832, 6.853, 7.36], [7.932, 2.456, 3.793], [4.355, 2.676, 1.195], [9.729, 5.896, 6.189], [10.306, 4.105, 8.085], [2.573, 4.821, 7.779], [2.606, 10.145, 5.929], [0.6, 1.155, 1.208], [5.268, 4.563, 8.809], [0.374, 9.167, 2.806], [6.535, 4.746, 0.949], [2.993, 7.368, 2.758], [8.631, 0.132, 4.024], [2.786, 0.131, 2.934], [9.725, 0.98, 6.507], [7.742, 7.521, 4.698], [7.607, 6.844, 7.43]]}}, "structure_relaxed_by_dft": {"cubic_cell_side_angstrom": 10.326, "positions_angstrom": {"Al": [[9.534, 5.884, 0.922], [0.094, 9.803, 6.975], [8.136, 8.23, 6.408], [4.173, 3.358, 2.723], [6.501, 8.256, 0.936], [0.505, 7.114, 5.522], [1.239, 3.975, 6.889], [5.284, 5.49, 10.276], [9.094, 5.507, 7.969], [1.34, 7.726, 2.182], [1.105, 0.45, 2.789], [0.167, 2.741, 0.407], [6.286, 0.681, 7.211], [3.974, 3.785, 7.837], [8.875, 4.722, 5.035], [7.312, 0.772, 2.958], [4.521, 8.185, 2.728], [9.267, 1.641, 4.844], [1.949, 2.606, 4.857], [9.825, 8.001, 9.157], [2.31, 5.059, 0.983], [1.028, 10.203, 10.2], [3.203, 2.247, 0.055], [3.429, 9.248, 0.2]], "Hf": [[3.072, 0.654, 7.643], [8.846, 8.541, 3.285], [2.763, 5.951, 4.279], [8.824, 2.495, 7.66], [6.493, 6.023, 3.814], [7.622, 3.618, 2.039], [3.998, 0.219, 4.49], [2.792, 6.806, 8.071], [8.183, 0.409, 10.197], [5.704, 8.395, 8.352], [5.964, 2.715, 5.028], [6.208, 5.323, 7.181]], "O": [[4.806, 9.065, 1.213], [9.652, 1.835, 9.469], [0.652, 1.675, 4.021], [4.883, 8.866, 4.244], [5.746, 1.132, 3.67], [0.97, 7.386, 8.421], [1.805, 3.424, 0.329], [3.508, 5.789, 10.281], [9.757, 9.393, 10.26], [9.211, 6.369, 9.55], [8.749, 7.21, 1.77], [7.37, 1.261, 8.586], [0.943, 6.173, 1.213], [5.936, 7.17, 2.304], [5.983, 7.064, 9.958], [5.781, 3.953, 3.289], [9.128, 8.896, 7.83], [8.397, 5.043, 3.344], [7.449, 9.485, 2.027], [6.766, 9.319, 6.773], [7.808, 4.27, 7.962], [3.566, 2.482, 4.148], [9.425, 4.047, 1.017], [7.308, 1.908, 6.264], [2.188, 6.944, 6.055], [0.78, 6.792, 3.815], [9.577, 3.269, 5.687], [4.707, 6.053, 4.621], [1.222, 10.213, 8.32], [4.855, 1.251, 6.174], [3.61, 2.372, 8.694], [3.649, 8.412, 8.994], [4.953, 10.307, 8.255], [2.787, 0.544, 10.122], [1.824, 8.765, 0.725], [1.689, 4.358, 5.137], [6.993, 9.212, 9.803], [7.652, 1.662, 1.371], [7.122, 4.72, 5.439], [9.934, 8.621, 5.6], [4.904, 3.888, 6.368], [2.964, 4.66, 2.601], [2.017, 2.355, 6.633], [4.817, 6.837, 7.355], [7.919, 2.449, 3.785], [4.367, 2.672, 1.19], [9.717, 5.877, 6.185], [10.283, 4.09, 8.085], [2.561, 4.809, 7.758], [2.58, 10.117, 5.928], [0.59, 1.156, 1.213], [5.251, 4.545, 8.79], [0.379, 9.152, 2.806], [6.517, 4.761, 0.956], [2.993, 7.359, 2.753], [8.612, 0.129, 4.023], [2.79, 0.134, 2.927], [9.71, 0.972, 6.49], [7.724, 7.501, 4.697], [7.6, 6.824, 7.417]]}}, "run_times": ["melt and quench on the learned potential PET-MAD-S 1.6, 2 runs (99 atoms): 6,459 to 6,876 s each on 4 vCPUs (AMD EPYC).", "r²SCAN+rVV10 relaxation in VASP, 6 runs (96 to 104 atoms): 187 to 462 s each on 16 vCPUs (AMD EPYC, Intel Xeon).", "r²SCAN response to a field in VASP, 4 runs (96 to 104 atoms): 513 to 1,547 s each on 16 vCPUs (AMD EPYC, Intel Xeon).", "r²SCAN+rVV10 force constants in VASP, 4 runs (96 to 104 atoms): 486 to 797 s each on 16 vCPUs (AMD EPYC).", "r²SCAN+rVV10 elastic constants in VASP, 6 runs (96 to 104 atoms): 471 to 1,071 s each on 16 vCPUs (AMD EPYC, Intel Xeon).", "HSE06 levels in VASP, 4 runs (96 to 104 atoms): 98 to 213 s each on 16 vCPUs (AMD EPYC, Intel Xeon).", "r²SCAN optical spectrum in VASP, 4 runs (96 to 104 atoms): 380 to 978 s each on 16 vCPUs (AMD EPYC, Intel Xeon).", "melt and quench on the learned potential PET-MAD-S 1.6 (with VASP's single points, to correct its pressure), 4 runs (96 to 104 atoms): 5,615 to 7,244 s each on 4 vCPUs (AMD EPYC)."]}